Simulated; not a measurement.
{"formula": "Cs3NaMo2S8", "space_group": "P-3m1", "property": "orbital make-up of the electronic states", "method": {"name": "r²SCAN+rVV10, with Löwdin's projections of the states", "program": "our DFT code", "known_error": "In our tests on 61 crystals, our DFT code and VASP agreed within 0.05 eV on a centre and 1 point on a share nine times in ten, but another choice of orbitals often changes a share by 10 to 60% of itself, and typically moves a centre by 0.1 eV, or by 0.3 for an early metal's d and 0.7 for a metal's p."}, "notes": ["Our DFT code projects the states on free atoms' orbitals, made orthogonal by Löwdin's method, and our own script averages over energy, so counts and shares are approximate.", "A shell's centre is the mean energy of the middle 80% of its filled states, over all its element's atoms, and its marks are the means around their 10% and 90% points. Its count includes its share of the bonds, so a formally empty shell has one too.", "Energies are from the valence-band top, and states are counted down to −17 eV. A shell may have gaps between its marks, so its centre is a mean and needn't be a level. Weight in a distant band can pull a mark far out, and the centre too.", "The shares of the highest filled and the lowest empty state are means over any states that are degenerate with them. Those within 0.3 eV can differ, since a flatter band nearby can outweigh that state.", "The rest of the states lies in shells that aren't named, such as most elements' outer s, or in no orbital, as between the atoms. Most metals' empty p shells aren't projected on, so their neighbours' counts and shares take in part of that weight.", "The empty d shell of Cs isn't projected on, so the other atoms' shares take in part of that weight.", "These states are calculated without spin–orbit coupling, which would split Cs 5p.", "The remaining notes are on the crystal's structure and ground state.", "The gap in r²SCAN+rVV10 is typically 20 to 30% too narrow, by our tests."], "structure": {"cell": {"a": 7.203, "c": 9.654}, "sites": [["Cs", "1a", 0, 0, 0], ["Cs", "2d", "1/3", "2/3", 0.3586], ["Na", "1b", 0, 0, 0.5], ["Mo", "2d", "1/3", "2/3", 0.7743], ["S", "2d", "1/3", "2/3", 0.9978], ["S", "6i", 0.1686, 0.8314, 0.6949]], "relaxed_in": "r²SCAN+rVV10", "starting_structure": "a calculated one from the Alexandria database"}, "values": {"filled_shells": {"Cs 5p": {"electrons_per_atom": 6.0, "centre_eV": -7.17, "lower_mark_eV": -7.3, "upper_mark_eV": -7.0}, "Mo 4d": {"electrons_per_atom": 4.9, "centre_eV": null, "lower_mark_eV": null, "upper_mark_eV": -2.5}, "S 3p": {"electrons_per_atom": 4.6, "centre_eV": -1.66, "lower_mark_eV": -3.1, "upper_mark_eV": -0.3}}, "shares_within_0.3_eV_of_the_valence_band_top_percent": {"S 3p": 98, "the rest": 1}, "shares_within_0.3_eV_of_the_conduction_band_bottom_percent": {"Mo 4d": 51, "S 3p": 39, "the rest": 11}, "shares_of_the_highest_filled_state_percent": {"S 3p": 99, "the rest": 1}, "shares_of_the_lowest_empty_state_percent": {"Mo 4d": 52, "S 3p": 34, "the rest": 15}}, "ground_state": {"method": "r²SCAN+rVV10", "program": "our DFT code", "energy_above_hull_meV_per_atom": 26, "magnetic_order": "none"}, "notes_on_the_results": {"notes": ["Part of Mo 4d lies far down, among the s bands, which pull its lower mark down to −7.7 eV, and can pull its centre too, which comes out at −2.94 eV, so neither is given as a value.", "The highest energy at which Cs 5p holds most of the states is −7.03 eV, and the next band begins 3.45 eV above that."]}, "run_times": {"this_property": ["Our DFT code, r²SCAN+rVV10 single point with density of states (14 atoms, 48 k-points, 486-point k-mesh for the density of states): 32 s on 16 vCPUs (Intel Xeon)."]}}